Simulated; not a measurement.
{"formula": "Hf3GeO8", "space_group": "P-43m", "property": "point defect", "of": {"defect": "Cl on O's site", "site": ["O", "4e", 0.2043, 0.2043, 0.2043]}, "method": {"name": "HSE06 supercell at one k-point, with the atoms held where r²SCAN left them after a search in PBEsol, and corrected for its size", "program": "VASP 6.6.1, with our DFT code for the band gap and the permittivities, and pydefect 0.10.1 for the correction", "known_error": "Twenty donors' levels were 0.13 eV from measured ones on average, but the eight deeper than 0.1 eV were 0.3 off and the worst 1.2."}, "notes": ["VASP then ran HSE06 on four of the defect's structures and on the perfect cell, with the atoms held. Those are the states that were stable in r²SCAN or might become so, and the hybrid hasn't tested any other charge. The valence-band top is the perfect cell's highest level, moved by r²SCAN's step from its k-point to the true top, and the gap of 6.1 eV is HSE06's by our DFT code. These values leave out spin–orbit coupling, which hardly changes the ground state's gap.", "Only the nearest neighbours are listed, so longer bonds may be left out.", "The remaining notes are on the crystal's structure and ground state.", "The gap in r²SCAN is typically 20 to 30% too narrow, by our tests."], "caution": "Some of these results are doubtful; see the notes after them.", "structure": {"cell": {"a": 5.036}, "sites": [["Hf", "3c", 0, 0.5, 0.5], ["Ge", "1a", 0, 0, 0], ["O", "4e", 0.2043, 0.2043, 0.2043], ["O", "4e", 0.6997, 0.6997, 0.6997]], "relaxed_in": "r²SCAN", "starting_structure": "a calculated one from the Alexandria database"}, "values": {"host_band_gap_eV": 6.1, "stable_charges": null, "transition_levels": [{"charges": "+1/-1", "above_valence_band_eV": null, "below_conduction_band_eV": null}]}, "ground_state": {"method": "r²SCAN", "program": "our DFT code", "energy_above_hull_meV_per_atom": 13, "magnetic_order": "none"}, "notes_on_the_results": {"notes": ["Charges from +1 to −1 were calculated, in a supercell of 96 atoms whose images lie 10.1 Å apart. There, at one mean-value k-point, away from Γ, VASP relaxed eleven defect structures with PBEsol, and then, with r²SCAN, the best at each charge that the defect held. A relaxation stops, often at its first step in the second functional, once it is predicted to gain under 4 meV more in the first or 8 meV in the second, and that gain is counted. One that runs out of steps may have up to 50 meV left. The size correction (after Kumagai and Oba) uses a static permittivity of 19.7. Of two sites it is on the one that is lowest at a charge of +1, by 0.93 eV in PBEsol. Its other charges were started only there, and on another site its levels may differ.", "The study in r²SCAN has these doubts. At a charge of −1, but for the move of the conduction-band bottom to HSE06's, electrons are bound hardly more deeply than in the perfect crystal, if at all, and may lie on the host. So that charge isn't counted. Whether a charge more negative than +1 is stable isn't known, since that turns on an energy that this method can't give. The hybrid ran only on its structures, so a level beside a charge of −1 isn't settled here either.", "As the Fermi level rises through the gap, the defect's charge seems to go from +1 to −1. (+1/−1) isn't settled, and came out 5.45 eV above the valence-band top and 0.65 eV below the conduction-band bottom. It takes more than one electron at once (negative U), and there the charge 0 lies 0.22 eV higher.", "Counting from the valence-band top, the study from r²SCAN's energies, in the same gap, has (+1/−1) at 5.44 eV. Not all of that study's levels are settled.", "At a charge of +1, it has 1 Ge at 2.26 Å, 3 Hf at 2.56 Å and 6 O at 2.65 to 2.71 Å, where O had 1 Ge at 1.78 Å, 3 Hf at 2.34 Å and 6 O at 2.59 to 2.63 Å. At a charge of −1, it has 1 Ge at 2.39 Å, 3 Hf at 2.44 Å and 6 O at 2.61 to 2.69 Å, where O had 1 Ge at 1.78 Å, 3 Hf at 2.34 Å and 6 O at 2.59 to 2.63 Å.", "HSE06 often makes so wide a gap too narrow, by a few tenths of an eV or, in the widest, by over 2 eV, so levels may lie further from one edge or both than is given, and one just inside the true gap may be missed.", "Another form of this crystal is 1 meV per atom lower, so this one may be unstable to a distortion that this supercell can't hold."]}, "run_times": {"this_property": ["Our DFT code, r²SCAN single point (12 atoms, 5×5×5 k-mesh): 7 s on 4 vCPUs (AMD EPYC).", "Our DFT code, HSE06 single point with band energies (12 atoms, 54 k-points, bands at 1 k-point): 20 s on 16 vCPUs (AMD EPYC).", "Our DFT code, r²SCAN single point with band energies (12 atoms, 128 k-points, bands at 4 k-points): 7 s on 4 vCPUs (AMD EPYC).", "Our DFT code, r²SCAN DFPT Γ-point phonons, permittivity and Born charges with their ground state (12 atoms, 5×5×5 k-mesh, further k-points of its own for the field's response): 22 s on 16 vCPUs (AMD EPYC).", "pydefect, finite-size charge corrections, 15 runs: 2 to 4 s each on 4 vCPUs, summing to 49 s.", "Its runs, timed or not, include those on the perfect crystal, and the semilocal search for the defect's structures."]}}